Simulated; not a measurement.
{"title": "H₂O forming from OH and a neighbouring OH, on bare α-Al₂O₃(1-102) (after 2 HF)", "sort": "an anion's removal by a neighbour's proton", "process": "chemical etching, by neutral molecules or atoms in a vacuum, with no ions, light or solvent", "equation": "*OH + *OH → *O + H₂O(g)", "notation": "A star marks an atom that is bound to the rest of the solid, a dot a dangling bond, and (g) one molecule or atom in the gas.", "surface": "bare α-Al₂O₃(1-102). The surface had already been through *Al + *O + HF(g) → *Al–F + *O–H. Then came *Al + *O + HF(g) → *Al–F + *O–H. Each earlier step gave the lowest such product that a search found, whatever its barrier. Their halogens were then tried in other places nearby, which gave no form over 0.1 eV lower.", "series": [{"series": "An anion takes a neighbour's proton and leaves (the earlier steps: 2 × HF)", "what_changes": "the surface and its site", "here": "bare α-Al₂O₃(1-102); OH"}], "method": {"slab": "The slab was cut from the bulk crystal, with 3 layers of five planes, of which the lowest is held. Its back is bare and relaxed. For this record DFT relaxed all but the 50 held atoms of the slab's 154 (Al₆₀H₂O₉₀F₂), in a periodic cell of 10.80 by 11.29 Å at 87° (1.22 nm²) that is 22.5 Å high. The cell's sides and the held atoms' places were set beforehand, with our DFT code, another plane-wave PAW code.", "dft": "Plane-wave PAW DFT in VASP 6.6.1, with a cutoff of 500 eV, the Γ point alone, Gaussian smearing of 0.01 eV and a dipole correction. Each gas is one molecule in a box, at the same cutoff. The PAW datasets are VASP's Al, F_GW_new, H_GW and O_GW_new, whose projectors are applied in real space on slabs. Structures were converged on r²SCAN+rVV10's own forces, to 0.03 eV/Å unless a doubt says otherwise, by our optimiser, in which a learned potential only chooses the next point. Each energy is then a single point from a fresh start, with its total moment held at a whole number. Where a closed shell on a slab had orbitals that polarise easily, or a narrow gap, a start with opposed moments was tried too, and a triplet if that won, if the gap was narrow or, in r²SCAN+rVV10, if one atom had filled and empty levels close together. A molecule with a small gap was tried at other total moments. Other methods began from r²SCAN+rVV10's moments, and on a slab kept an open shell's total. The lowest state is given, and that search can miss a lower one. The values in HSE06-D3(BJ), rev-vdW-DF2 and RPBE are such single points on r²SCAN+rVV10's structures, and not those methods' own minima or saddles. RPBE has no dispersion term, so can put a state that dispersion binds, as it does a large adsorbed molecule, far too high. Short launches in RPBE start each run, seed its spins, and print the charges of r²SCAN+rVV10's orbitals, which they then hold still. Their energies and forces, of which VASP can warn, aren't used. HSE06's exact exchange is on VASP's coarser grid (PRECFOCK = Fast), which by an estimate puts about 1% of such cases off by 0.02 to 0.05 eV, or over 10% of a small value.", "search": "Paths were searched with the potential PET-MAD (PET-MAD-S 1.6, learned from r²SCAN without spin), with D3(BJ) added. From 2 choices of reacting atoms it relaxed 96 poses with the bonds half made, tried to climb from 2 of them to saddles, and drove the bonds from 10 other starts, and found 12 paths, repeats included. 4 of the lowest paths were then tried in DFT. The record gives the lowest, preferring those without side reactions. Each saddle has a negative curvature in DFT, and was followed down on both sides. A lower path, or another reaction altogether, may exist. Beside those counts, a second search from 22 new starts, with another learned potential, offered DFT two further paths. The lowest product was also sought by a second search, from new starts.", "zero_point_terms": "They are harmonic, from the vibrations of 18 atoms at and around the reacting bonds, with all the others held. DFT's are from central differences of 0.03 Å, which soften the turning of an X–H, so that a free H₂'s or HF's reads up to about 200i cm⁻¹. "}, "known_errors": ["This sort of step hasn't been checked against measurements. Where 17 saddles from the same search were set against experiments, mostly for small molecules on silicon and metals, r²SCAN+rVV10's energy from the gas was off by 0.38 eV on average (70% of their mean size), and too low in 16. These checks, and any counts of repeated searches, are from calculations in our DFT code, another code. The quickest 26 of 28 steps that were searched afresh in both codes had the same sort of outcome, though in one a search found only a part of the path. Their r²SCAN+rVV10 barriers and other energies differed by a mean 0.018 eV (under 2%), and by at most 0.05 eV but for two reaction energies (0.13 and 0.28 eV), whose searches probably found different products. The other 2 weren't compared.", "In a random 44 steps with a whole barrier, a harder search from another seed moved that by a mean 0.04 eV (3%), and lowered no highest saddle by over 0.05 eV, but in two it found only a barrier 0.3 or 0.5 eV (5 or 48%) higher. Of eight with a partial or stray path, it lowered one by 1.05 eV (75% of those barriers' mean). Of 11 with no barrier, it gave a saddle in one. ", "Energies are electronic ones, extrapolated to no smearing, with no zero-point, thermal or entropy terms and no spin–orbit coupling. They hold for this slab and coverage, and the slab's size wasn't varied for this case.", "A surface that earlier steps prepared may not be in its lowest form. "], "reacting_bonds": {"mechanism_searched": "A proton moves from OH to OH, which leaves as H₂O.", "site_and_mechanism": "directly", "bonds_to_form": ["O146–H152"], "bonds_to_break": ["O141–H152"], "bonds_free_to_break_or_stay": ["O146–Al116", "O146–Al131", "O146–Al140"]}, "outcome": "One saddle was found on the path. The step's largest rise is from the surface before the step to the products apart. The path's end is barely a minimum, and would hardly last.", "values": [{"quantity": "barrier", "definition": "The energy of the saddle less that of the surface before the step.", "eV": {"r²SCAN+rVV10": 1.66, "HSE06-D3(BJ)": 1.63, "rev-vdW-DF2": 1.54, "RPBE": 1.34}, "agreement": "The slab's 3 methods with dispersion span 0.12 eV, or 7% of r²SCAN+rVV10's value.", "zero_point_term_to_add_eV": {"r²SCAN+rVV10": -0.12}}, {"quantity": "reverse barrier", "definition": "The energy of the saddle less that of the path's end.", "eV": {"r²SCAN+rVV10": 0.02, "HSE06-D3(BJ)": 0.03, "rev-vdW-DF2": 0.01, "RPBE": 0.02}, "agreement": "The slab's 3 methods with dispersion span 0.02 eV.", "zero_point_term_to_add_eV": {"r²SCAN+rVV10": -0.08}}, {"quantity": "largest rise", "definition": "Each method's own largest rise from one state to a later one, between the reactants and the products, among the states that it calculated. In r²SCAN+rVV10 it's from the surface before the step to the products apart. In r²SCAN+rVV10 its surface after the step lies 1.84 eV above the lowest product found, so a better way to the gas may need up to that much less.", "eV": {"r²SCAN+rVV10": 4.11, "HSE06-D3(BJ)": 3.92, "rev-vdW-DF2": 3.77, "RPBE": 2.8}, "agreement": "The slab's 3 methods with dispersion span 0.34 eV, or 8% of r²SCAN+rVV10's value.", "zero_point_term_to_add_eV": {"r²SCAN+rVV10": -0.16}}, {"quantity": "reaction energy", "definition": "The energy of the products apart less that of the surface before the step. It's negative where the step releases energy. The surface after was relaxed from this path's end, and may not be in its lowest form.", "eV": {"r²SCAN+rVV10": 4.11, "HSE06-D3(BJ)": 3.92, "rev-vdW-DF2": 3.77, "RPBE": 2.8}, "agreement": "The slab's 3 methods with dispersion agree on the sign, and span 0.34 eV, or 8% of r²SCAN+rVV10's value. RPBE, without dispersion, has the same sign as r²SCAN+rVV10.", "zero_point_term_to_add_eV": {"r²SCAN+rVV10": -0.16}}, {"quantity": "reaction energy to the lowest product found", "definition": "The same equation's energy, to the lowest product of a separate search over sites and conformers, which a learned potential proposed and DFT relaxed. No path to that product was calculated. This case's series take this value. Its route or site: directly. In it Al111 is bonded to O99, O101, O129, O106, O124 and F153; Al131 is bonded to F153, O146, O101, O121 and O126; Al136 is bonded to F151, O147, O130, O124, F153 and O106; O146 is bonded to Al140, Al131 and Al116. The lowest product also has Al111–F153, Al131–F153, Al136–F151 and Al136–F153 formed, and Al134–F151 and Al137–F153 parted, which its energy includes.", "eV": {"r²SCAN+rVV10": 2.28, "HSE06-D3(BJ)": 2.17, "rev-vdW-DF2": 2.18, "RPBE": 1.66}, "agreement": "The slab's 3 methods with dispersion agree on the sign, and span 0.11 eV, or 5% of r²SCAN+rVV10's value. RPBE, without dispersion, has the same sign as r²SCAN+rVV10."}, {"quantity": "reaction energy before anything leaves", "definition": "The energy of the path's end less that of the surface before the step.", "eV": {"r²SCAN+rVV10": 1.64, "HSE06-D3(BJ)": 1.6, "rev-vdW-DF2": 1.53, "RPBE": 1.33}, "agreement": "The slab's 3 methods with dispersion agree on the sign, and span 0.11 eV, or 7% of r²SCAN+rVV10's value. RPBE, without dispersion, has the same sign as r²SCAN+rVV10.", "zero_point_term_to_add_eV": {"r²SCAN+rVV10": -0.04}}, {"quantity": "desorption energy of what leaves", "definition": "The energy of the products apart less that of the path's end. It includes the surface's relaxation afterwards, and no barrier to it was searched for. In r²SCAN+rVV10 its surface after the step lies 1.84 eV above the lowest product found, so a better way to the gas may need up to that much less.", "eV": {"r²SCAN+rVV10": 2.48, "HSE06-D3(BJ)": 2.33, "rev-vdW-DF2": 2.24, "RPBE": 1.48}, "agreement": "The slab's 3 methods with dispersion agree on the sign, and span 0.24 eV, or 10% of r²SCAN+rVV10's value. RPBE, without dispersion, has the same sign as r²SCAN+rVV10.", "zero_point_term_to_add_eV": {"r²SCAN+rVV10": -0.12}}], "rate_constants": {"about": "log₁₀ of rates in s⁻¹ over one saddle at one site, by harmonic transition-state theory. Each takes its method's energies, and r²SCAN+rVV10's quantum vibrations of the atoms that the zero-point terms cover, with those under 50 cm⁻¹ raised to that. The spread is that of the methods with dispersion. It isn't the whole error, since tunnelling, other paths, anharmonic motion and the other atoms' entropy are left out. None is given where a barrier is too low for the theory, or from a molecule that the method binds by under 3kT. They haven't been checked against measurements, and aren't rates of growth or etching.", "tables": [{"of": "From the surface before the step over the saddle. The products lie above this saddle, so the whole step can be far slower.", "rates": [{"celsius": 25, "log10_per_second": {"r²SCAN+rVV10": -13.0, "HSE06-D3(BJ)": -12.5, "rev-vdW-DF2": -11.0, "RPBE": -7.7}, "spread_in_decades": 2.0}, {"celsius": 250, "log10_per_second": {"r²SCAN+rVV10": -1.6, "HSE06-D3(BJ)": -1.3, "rev-vdW-DF2": -0.4, "RPBE": 1.5}, "spread_in_decades": 1.2}, {"celsius": 600, "log10_per_second": {"r²SCAN+rVV10": 4.6, "HSE06-D3(BJ)": 4.7, "rev-vdW-DF2": 5.3, "RPBE": 6.4}, "spread_in_decades": 0.7}]}]}, "states": {"about": "All of these are r²SCAN+rVV10's, unless a key names another method. An atom's number is its place in the cell, and a bonded neighbour is any atom within about 1.3 times the sum of the covalent radii, which at a saddle can be a mere contact. Energies count from the surface before the step, with any arriving gas far away. An imaginary wavenumber is from DFT's curvature along a direction that the optimiser's model gave, so its size is roughly a lower limit. Stiff vibrations are the harmonic ones above 1300 cm⁻¹, of the atoms around the reacting bonds alone. A slab's gap and edges are those of the whole thin slab at its k-points, surface states and underside included, so they aren't the material's own. Where a molecule has no bound empty level, its LUMO is a state of its box. The dipole is the whole cell's, and is positive where its positive end is on top. Bader's charges are from VASP's smooth valence density, in basins that critic2 found, and in tests lay up to 0.23 e from those of our DFT code (about 6% of Si's, and 10% of H's). ", "in_order": [{"state": "the surface before the step", "is": "a minimum", "energy_eV": 0.0, "lengths_Å": {"O146–H152": 2.59, "O141–H152": 0.99, "O146–Al116": 2.25, "O146–Al131": 1.94, "O146–Al140": 1.89}, "stiff_vibrations_per_cm": [3277, 3314], "bonded_neighbours_Å": {"Al116": "O91 1.80, O125 1.82, O110 1.85, O126 1.93, O101 2.06, O146 2.25", "Al131": "O121 1.81, O101 1.82, O141 1.86, O126 1.86, O146 1.94", "Al140": "O145 1.80, O129 1.84, O110 1.85, O146 1.89, O123 1.91", "O141": "H152 0.99, Al131 1.86, Al136 2.01, Al111 2.17", "O146": "H154 0.99, Al140 1.89, Al131 1.94, Al116 2.25", "H152": "O141 0.99"}, "bader_charges_e": {"Al116": 2.5, "Al131": 2.5, "Al140": 2.5, "O141": -1.54, "O146": -1.56, "H152": 0.69}, "gap_eV": {"r²SCAN+rVV10": 4.72, "HSE06-D3(BJ)": 5.72}, "band_edges_from_the_vacuum_eV": {"r²SCAN+rVV10": {"highest_filled": -7.04, "lowest_empty": -2.32}, "HSE06-D3(BJ)": {"highest_filled": -7.87, "lowest_empty": -2.16}}, "dipole_e_Å": -0.38}, {"state": "the path's start", "is": "a minimum", "energy_eV": 0.0, "lengths_Å": {"O146–H152": 2.59, "O141–H152": 0.99, "O146–Al116": 2.26, "O146–Al131": 1.94, "O146–Al140": 1.89}}, {"state": "the saddle", "is": "a saddle", "energy_eV": 1.66, "lengths_Å": {"O146–H152": 1.11, "O141–H152": 1.42, "O146–Al116": 2.96, "O146–Al131": 2.55, "O146–Al140": 1.87}, "angles_deg": {"O141–H152–O146": 146, "Al116–O146–H152": 113, "Al131–O146–H152": 59, "Al140–O146–H152": 114}, "imaginary_wavenumber_per_cm": 438, "stiff_vibrations_per_cm": [1504, 1774, 3492], "bonded_neighbours_Å": {"Al116": "O91 1.77, O125 1.82, O110 1.84, O126 1.93, O101 2.04", "Al131": "O121 1.73, O141 1.76, O101 1.80, O126 1.82", "Al140": "O145 1.80, O129 1.83, O123 1.85, O146 1.87, O110 1.88", "O141": "Al131 1.76, Al136 2.02, Al111 2.05", "O146": "H154 0.98, H152 1.11, Al140 1.87", "H152": "O146 1.11"}, "bader_charges_e": {"Al116": 2.5, "Al131": 2.47, "Al140": 2.5, "O141": -1.58, "O146": -1.46, "H152": 0.68}, "gap_eV": {"r²SCAN+rVV10": 4.7, "HSE06-D3(BJ)": 5.69}, "dipole_e_Å": -0.48}, {"state": "the path's end", "is": "a minimum", "energy_eV": 1.64, "lengths_Å": {"O146–H152": 1.01, "O141–H152": 1.72, "O146–Al116": 2.99, "O146–Al131": 2.65, "O146–Al140": 1.89}, "stiff_vibrations_per_cm": [1574, 2899, 3307], "bonded_neighbours_Å": {"Al116": "O91 1.76, O125 1.82, O110 1.84, O126 1.93, O101 2.03", "Al131": "O121 1.73, O141 1.74, O101 1.80, O126 1.82", "Al140": "O145 1.80, O129 1.83, O123 1.85, O110 1.87, O146 1.89", "O141": "Al131 1.74, Al136 1.96, Al111 2.01", "O146": "H154 0.99, H152 1.01, Al140 1.89", "H152": "O146 1.01"}, "bader_charges_e": {"Al116": 2.5, "Al131": 2.47, "Al140": 2.5, "O141": -1.62, "O146": -1.46, "H152": 0.72}, "gap_eV": {"r²SCAN+rVV10": 4.7, "HSE06-D3(BJ)": 5.69}, "dipole_e_Å": -0.43}, {"state": "the surface after the step", "is": "a minimum", "bonded_neighbours_Å": {"Al116": "O91 1.77, O125 1.82, O110 1.87, O126 1.92, O101 2.02", "Al131": "O141 1.72, O121 1.74, O126 1.83, O101 1.83", "Al140": "O145 1.75, O129 1.76, O123 1.77, O110 1.83", "O141": "Al131 1.72, Al136 1.92, Al111 1.94"}, "bader_charges_e": {"Al116": 2.49, "Al131": 2.46, "Al140": 2.46, "O141": -1.63}, "gap_eV": {"r²SCAN+rVV10": 3.96, "HSE06-D3(BJ)": 5.12}, "band_edges_from_the_vacuum_eV": {"r²SCAN+rVV10": {"highest_filled": -7.62, "lowest_empty": -3.65}, "HSE06-D3(BJ)": {"highest_filled": -8.45, "lowest_empty": -3.32}}, "dipole_e_Å": -0.78}, {"state": "the leaving gas", "is": "a molecule of H₂O", "lengths_Å": {"O146–H152": 0.96}, "stiff_vibrations_per_cm": [1629, 3779, 3882], "bonded_neighbours_Å": {"O146": "H154 0.96, H152 0.96", "H152": "O146 0.96"}, "bader_charges_e": {"O146": -1.24, "H152": 0.63}, "homo_lumo_gap_eV": {"r²SCAN+rVV10": 7.19, "HSE06-D3(BJ)": 7.96}}]}, "structures": {"about": "Positions in Å of the reacting groups and the atoms that hold them, with the vacuum along +z. The minima and saddles are r²SCAN+rVV10's. The slab is periodic in its plane, so two bonded atoms may be printed a cell apart.", "the path's start": "O91 3.53 9.99 11.53; O101 2.99 12.21 12.91; O110 1.07 10.38 12.87; Al111 1.85 13.67 13.23; Al116 2.88 10.17 13.20; O121 5.38 13.08 14.07; O123 -1.23 10.81 14.06; O125 2.92 8.56 14.05; O126 4.58 10.60 14.03; O129 0.50 12.76 14.06; Al131 3.84 12.24 14.52; Al136 3.11 15.62 14.53; Al140 0.61 10.99 14.55; O141 2.90 13.72 15.13; O145 0.46 9.25 15.00; O146 2.39 11.13 15.18; H152 2.14 13.64 15.76; H154 2.74 10.43 15.78", "the saddle": "O91 3.54 9.98 11.51; O101 2.97 12.17 12.88; O110 1.08 10.40 12.92; Al111 1.84 13.66 13.30; Al116 2.89 10.15 13.14; O121 5.47 13.14 13.96; O123 -1.26 10.81 14.07; O125 2.91 8.59 14.08; O126 4.49 10.66 14.08; O129 0.45 12.75 14.06; Al131 3.96 12.38 14.36; Al136 3.09 15.54 14.59; Al140 0.50 11.00 14.60; O141 2.89 13.58 15.05; O145 0.44 9.25 15.01; O146 1.99 11.42 15.66; H152 2.23 12.50 15.70; H154 2.46 10.80 16.25", "the path's end": "O91 3.54 9.98 11.50; O101 2.97 12.17 12.87; O110 1.08 10.40 12.92; Al111 1.84 13.65 13.32; Al116 2.89 10.16 13.13; O121 5.47 13.14 13.96; O123 -1.27 10.81 14.07; O125 2.90 8.60 14.07; O126 4.48 10.68 14.09; O129 0.45 12.74 14.07; Al131 3.96 12.41 14.35; Al136 3.10 15.52 14.59; Al140 0.49 10.99 14.59; O141 2.90 13.61 15.02; O145 0.43 9.24 15.00; O146 1.96 11.34 15.72; H152 2.16 12.32 15.88; H154 2.52 10.69 16.22"}, "run_times": ["search for the lowest product with the learned potential PET-MAD and D3(BJ), 3 runs (152 to 154 atoms): 276 to 534 s each on 16 vCPUs (AMD EPYC).", "r²SCAN+rVV10 relaxation in VASP, with the learned potential PET-MAD choosing the steps, 14 runs (150 to 154 atoms): 305 to 476 s each on 32 vCPUs (AMD EPYC, Intel Xeon).", "r²SCAN+rVV10 single point in VASP, after a rough start in RPBE, 19 runs (150 to 154 atoms): 189 to 3,802 s each on 32 vCPUs (AMD EPYC, Intel Xeon).", "r²SCAN+rVV10 relaxation of a molecule in VASP, with the learned potential PET-MAD choosing the steps, 2 runs (2 to 3 atoms): 77 to 112 s each on 8 vCPUs (AMD EPYC).", "r²SCAN+rVV10 single point of a molecule in VASP, after a rough start in RPBE, 2 runs (2 to 3 atoms): 89 to 94 s each on 8 vCPUs (AMD EPYC).", "relaxations with the learned potential PET-MAD and D3(BJ), 3 runs (151 to 154 atoms): 141 to 550 s each on 8 vCPUs (AMD EPYC, Intel Xeon).", "search for the step's paths with the learned potential PET-MAD and D3(BJ) (154 atoms): 3,265 s on 16 vCPUs (AMD EPYC).", "starts for a second search with the learned potential PET-MAD and D3(BJ) (154 atoms): 466 s on 8 vCPUs (AMD EPYC).", "searches for saddles and their ends with a learned potential, and not DFT (154 atoms): 29 s on one shared H100.", "single points on a second search's paths with the learned potential PET-MAD and D3(BJ) (154 atoms): 80 s on 4 vCPUs (Intel Xeon).", "r²SCAN+rVV10 search for saddles and their ends in VASP, with the learned potential PET-MAD choosing the steps (154 atoms): 3,677 s on 32 vCPUs (AMD EPYC).", "first guesses at the step's saddles with the learned potential PET-MAD and D3(BJ) (154 atoms): 517 s on 16 vCPUs (AMD EPYC).", "relaxations with a learned potential, and not DFT (151 atoms): 16 s on one shared H100.", "checks of the proposed structures with the learned potential PET-MAD and D3(BJ) (154 atoms): 34 s on 8 vCPUs (Intel Xeon).", "rev-vdW-DF2 single point in VASP, after a rough start in RPBE, 5 runs (151 to 154 atoms): 195 to 327 s each on 16 vCPUs (AMD EPYC, Intel Xeon).", "RPBE single point in VASP, after a rough start in RPBE, 5 runs (151 to 154 atoms): 156 to 212 s each on 16 vCPUs (AMD EPYC, Intel Xeon).", "HSE06-D3(BJ) single point in VASP, after a rough start in RPBE, 5 runs (151 to 154 atoms): 392 to 690 s each on 32 vCPUs (AMD EPYC, Intel Xeon).", "rev-vdW-DF2 single point of a molecule in VASP, after a rough start in RPBE (3 atoms): 46 s on 8 vCPUs (Intel Xeon).", "RPBE single point of a molecule in VASP, after a rough start in RPBE (3 atoms): 16 s on 8 vCPUs (Intel Xeon).", "HSE06-D3(BJ) single point of a molecule in VASP, after a rough start in RPBE (3 atoms): 27 s on 8 vCPUs (Intel Xeon).", "r²SCAN+rVV10 force constants by finite differences in VASP, 4 runs (151 to 154 atoms): 6,587 to 10,507 s each on 32 vCPUs (Intel Xeon).", "r²SCAN+rVV10 force constants by finite differences in VASP (3 atoms): 404 s on 8 vCPUs (Intel Xeon)."]}